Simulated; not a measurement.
{"formula": "Na5CoO2(CO3)", "space_group": "P2", "property": "relaxed structure and formation energy", "method": {"name": "r²SCAN+U (U = 2.3 eV on Co)", "program": "dft", "known_error": "On oxides and halides with a U in our tests, it missed measured formation enthalpies by 0.03 eV per atom and volumes by 1% on average. Its competing phases and elements may have used any of our builds. Put on one zero, their energies agreed within 0.13 meV per atom in nine of ten, but about one magnetic run in fifty ended in another state."}, "notes": ["A learned potential took the relaxation's first steps, and DFT finished it. No distortion of lower symmetry was looked for, except any that an order of spins or orbitals brings, so the crystal may be unstable against one.", "The hull is built from a list of measured and predicted phases of these elements, in the same method. Most of those were relaxed by a learned potential and then loosely by DFT, which in a few left the potential's cell as it was.", "The energies of the metals with a U, and of O₂, F₂ and Cl₂, each have a shift that is fitted to measured formation enthalpies.", "A label such as Na1 counts that element's sites, in the structure's order.", "The formation energy is relative to bcc Na, Co's fitted energy, graphite and O₂'s fitted energy.", "Its gap is called direct or indirect in the zone of the magnetic cell, which is twice as large as the crystal's primitive cell and folds its bands.", "In our tests on oxides, the gap in r²SCAN with a U missed measured ones by 0.5 eV on average, and was about as often too wide as too narrow.", "r²SCAN+U can choose the wrong magnetic order, or give one to a crystal that really has none.", "With a U, an order of the d orbitals can distort a crystal far more than it really does."], "caution": "Some of these results are doubtful; see the notes after them.", "structure": {"cell": {"a": 4.495, "b": 4.768, "c": 8.398, "beta": 94.12}, "sites": [["Na", "1a", 0, 0, 0], ["Na", "2e", 0.0072, 0.5384, 0.7275], ["Na", "2e", 0.4782, 0.0298, 0.2501], ["Co", "1b", 0, 0.0419, 0.5], ["C", "1c", 0.5, 0.4876, 0], ["O", "1c", 0.5, 0.2184, 0], ["O", "2e", 0.0199, 0.0425, 0.7123], ["O", "2e", 0.3653, 0.6216, 0.1074]], "relaxed_in": "r²SCAN+U (U = 2.3 eV on Co)", "before_relaxation": {"source": "a calculated one from the Materials Project", "space_group": "Pmm2", "cell": {"a": 4.524, "b": 8.34, "c": 4.956}, "sites": [["Na", "1a", 0, 0, 0], ["Na", "2g", 0, 0.2764, 0.4818], ["Na", "2h", 0.5, 0.2622, 0.9934], ["Co", "1b", 0, 0.5, 0.982], ["C", "1c", 0.5, 0, 0.5602], ["O", "1c", 0.5, 0, 0.8232], ["O", "2g", 0, 0.2877, 0.9809], ["O", "2h", 0.5, 0.1368, 0.4316]]}}, "values": {"formation_energy_eV_per_atom": -1.587, "energy_above_hull_meV_per_atom": 37, "band_gap_eV": 2.32, "gap_is_direct": false, "least_direct_gap_eV": 2.35, "density_g_per_cm3": 2.46, "volume_Å3_per_atom": 14.96, "magnetic_order": "antiferromagnetic", "kind_of_order_is_decided_in_this_method": true, "net_moment_μB_per_formula_unit": 0.0, "dimensions_of_bonding": 3, "is_polar": true, "nearest_neighbours_Å": {"C–O": 1.28, "Co–O": 1.78, "Na–O": 2.26}, "neighbours": {"Na1": "6 O (2 at 2.43, 2 at 2.48 and 2 at 2.56 Å)", "Na2": "4 O (3 at 2.28 to 2.41 and 1 at 3.08 Å), 2 Co at 3.04 and 3.07 Å and 1 C at 3.08 Å [1 more C at 3.35 Å]", "Na3": "4 O at 2.26 to 2.32 Å [NaO₄, with angles of 83 to 164°; 1 more O at 3.09 Å]", "Co": "2 O at 1.78 Å (180° apart)", "C": "3 O (1 at 1.28 and 2 at 1.29 Å) and 4 Na (2 at 3.04 and 2 at 3.08 Å)", "O1": "1 C at 1.28 Å and 4 Na (2 at 2.29 and 2 at 2.48 Å)", "O2": "1 Co at 1.78 Å and 5 Na at 2.26 to 2.43 Å", "O3": "1 C at 1.29 Å and 5 Na (3 at 2.28 to 2.56 and 2 at 3.08 to 3.09 Å)"}, "shortest_distances_of_other_pairs_Å": {"Na–Na": 2.9, "Na–Co": 3.03}, "lowest_mixture_of_other_formulas": [{"formula": "Na2CO3", "space_group": "C2/m", "share_of_atoms": 0.5, "formation_energy_eV_per_atom": -1.949, "structure_is_from": "the Materials Project"}, {"formula": "Na14Co2O9", "space_group": "P-3", "share_of_atoms": 0.347, "formation_energy_eV_per_atom": -1.417, "structure_is_from": "the Materials Project"}, {"formula": "Na4CoO3", "space_group": "Cc", "share_of_atoms": 0.111, "formation_energy_eV_per_atom": -1.418}, {"formula": "Co", "share_of_atoms": 0.042}], "energy_above_that_mixture_meV_per_atom": 37}, "notes_on_the_results": {"notes": ["The crystal's relaxation began in space group Pmm2 with 12 atoms in the primitive cell, and didn't keep that symmetry.", "Through its 6 O, Na1 shares faces with 2 Na, edges with 4 Na, and corners with 6 Na (Na–O–Na 92 to 143°) and 4 C. Through its 4 O, Na2 shares edges with 3 Na, and corners with 8 Na (Na–O–Na 90 to 173°) and 2 C. Through its 4 O, Na3 shares a face with 1 Na, edges with 3 Na, and corners with 5 Na (Na–O–Na 90 to 164°) and 2 C. Through its 3 O, C shares corners with 12 Na. That count leaves out Co.", "Another structure of this formula, one from the Materials Project in space group Pmm2, lies 5 meV per atom above the crystal, which counts as a tie, and has nearly the same volume.", "The lowest calculated mixture of competing phases rests on the fitted energy of Co, with which that metal's compounds are usually off by 0.1 eV for each of its atoms, and seldom by over 0.3. Alloys and other metal-rich compounds of Co are left out in r²SCAN+U, and one of them might lower the mixture.", "Occupations of the d shells' natural orbitals, out of 1 for each spin, with U = 2.3 eV on Co: Co, majority 1.00 × 2, 0.99 × 2, 0.79 and minority 0.98 × 2, 0.64, 0.09 × 2.", "The electrons with a U may settle in several states, and this is the lowest that a search found in this cell. The orbitals with a U have less symmetry than the starting structure, and the atoms were free to follow."]}, "run_times": {"relaxation_and_ground_state": ["r²SCAN+U single point (12 atoms, 48 k-points, spin-polarised): 48 s on 4 vCPUs (Intel Xeon).", "r²SCAN+U search for the lowest filling of the orbitals, 4 runs (spin-polarised, light settings): from 47 s (24 atoms, 9 k-points) to 2.6 min (12 atoms, 18 k-points) on 4 vCPUs (Intel Xeon), summing to 7.4 min.", "r²SCAN+U single point, 21 runs: from 8 s (12 atoms, 36 k-points, light settings) to 38 s (12 atoms, 48 k-points, spin-polarised) on 4 vCPUs (Intel Xeon), summing to 8.2 min.", "r²SCAN+U single point, 3 runs (spin-polarised): from 20 s (12 atoms, 224 k-points) to 36 s (24 atoms, 100 k-points) on 16 vCPUs (Intel Xeon), summing to 82 s.", "r²SCAN+U relaxation (12 atoms, 48 k-points, spin-polarised, 11 steps): 79 s on 4 vCPUs (Intel Xeon).", "r²SCAN+U relaxation (12 atoms, 48 k-points, spin-polarised, 4 steps): 17 s on 16 vCPUs (Intel Xeon).", "r²SCAN+U single point with band energies, 2 runs (24 atoms, 100 k-points, spin-polarised): 59 s (bands at 72 k-points) and 1.7 min (bands at 41 k-points) on 16 vCPUs (Intel Xeon).", "Together these used 2.3 vCPU-hours."]}}